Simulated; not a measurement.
{"formula": "C20H12Cd3N14S6", "space_group": "P-1", "property": "band gap under pressure", "method": {"name": "r²SCAN+rVV10, from cells of slightly less and more volume with the shape and atoms relaxed, at 0 K", "program": "dft", "known_error": "In our tests of r²SCAN on nine mostly stiff crystals without moments, the gap's dE/d ln V was on average 1.0 eV from the measured one and its dE/dP 7 meV per GPa, though a soft crystal's error per GPa can be many times that."}, "notes": ["Its molecules, chains or layers are only weakly bound to one another, so the modulus, and any slope per GPa, is rough.", "The remaining notes are on the crystal's structure and ground state.", "The gap in r²SCAN+rVV10 is typically 20 to 30% too narrow, by our tests."], "caution": "Some of these results are doubtful; see the notes after them.", "structure": {"cell": {"a": 6.865, "b": 8.427, "c": 13.747, "alpha": 86.9, "beta": 84.67, "gamma": 68.71}, "sites": [["Cd", "1a", 0, 0, 0], ["Cd", "2i", 0.1453, 0.5354, 0.6832], ["C", "2i", -0.0108, 0.7001, 0.4666], ["C", "2i", 0.1081, 0.3028, 0.1049], ["C", "2i", 0.2578, 0.8514, 0.7804], ["C", "2i", 0.2791, 0.8659, 0.1889], ["C", "2i", 0.3175, 0.9222, 0.3983], ["C", "2i", 0.3546, 0.8778, 0.4941], ["C", "2i", 0.3897, 0.3876, 0.8907], ["C", "2i", 0.4405, 0.7621, 0.2444], ["C", "2i", 0.4521, 0.7146, 0.0534], ["C", "2i", 0.5038, 0.2917, 0.5076], ["N", "2i", -0.0018, 0.6784, 0.5513], ["N", "2i", 0.047, 0.2379, 0.0472], ["N", "2i", 0.2375, 0.7519, 0.7297], ["N", "2i", 0.2872, 0.8398, 0.0942], ["N", "2i", 0.3967, 0.3639, 0.7952], ["N", "2i", 0.4342, 0.7837, 0.3443], ["N", "2i", 0.4564, 0.3493, 0.598], ["H", "2i", 0.1438, 0.9667, 0.2212], ["H", "2i", 0.2207, 0.0401, 0.3653], ["H", "2i", 0.2556, 0.49, 0.9228], ["H", "2i", 0.2885, 0.9561, 0.557], ["H", "2i", 0.4348, 0.3743, 0.4474], ["H", "2i", 0.4572, 0.6977, 0.9755], ["S", "2i", 0.0309, 0.2622, 0.6502], ["S", "2i", 0.1868, 0.4003, 0.1835], ["S", "2i", 0.283, 0.994, 0.849]], "relaxed_in": "r²SCAN+rVV10", "starting_structure": "a measured one from the Crystallography Open Database"}, "values": {"gap_slope_with_pressure_meV_per_GPa": 9.9, "gap_slope_with_log_volume_eV": -0.15, "least_direct_gap_slope_with_log_volume_eV": -0.51, "hydrostatic_bulk_modulus_GPa": 14.8}, "ground_state": {"method": "r²SCAN+rVV10", "program": "dft", "energy_above_hull_meV_per_atom": 275, "band_gap_eV": 2.45, "magnetic_order": "none"}, "notes_on_the_results": {"notes": ["With 2% less and more volume (steps of 0.02 in ln V), and the shape and atoms relaxed, the pressure changes by +0.32 and −0.27 GPa, which is a bulk modulus of 14.8 GPa. Each 1% of volume changes a by 0.48%, b by 0.45% and c by 0.13%, and the angles too.", "The r²SCAN+rVV10 gap changes by +4 meV when squeezed and by −2 meV when stretched, so dE/d ln V is −0.15 eV and dE/dP is 9.9 meV per GPa.", "The least direct gap changes by +10 meV when squeezed and by −11 meV when stretched, so its dE/d ln V is −0.51 eV and its dE/dP is 34.7 meV per GPa.", "A slope of under 1 eV in the volume is within the method's error, so even its sign is unsure."]}, "run_times": {"this_property": ["r²SCAN+rVV10 relaxation in a fixed cell, 11 runs (55 atoms, 72 k-points): from 31 s (1 step) to 5.0 min (8 steps) on 16 vCPUs, summing to 22 min.", "r²SCAN+rVV10 single point with band energies, 3 runs (55 atoms, 18 k-points, bands at 38 k-points): 17 to 23 s each on 16 vCPUs (AMD EPYC), summing to 58 s.", "Together these used 6.1 vCPU-hours."]}}